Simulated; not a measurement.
{"material": "amorphous Si₆₉Y₂₂Al₉ oxide", "family": "silicate glasses and oxynitrides", "design": {"base": "Si", "second": "Al", "second_percent": 9, "third": "Y", "third_percent": 22, "fourth": null, "fourth_percent": 0, "nitrogen": 0}, "nominal_atomic_percent": {"Al": 3.16, "O": 64.85, "Si": 24.25, "Y": 7.73}, "method": "One cell of this glass, which learned potentials quenched from the melt and DFT then relaxed. One cell's values scatter about the glass's. Springs kept the hot anions from pairing. So fast a quench leaves more disorder than a real glass has, and the composition may really crystallise or unmix. VASP then calculated the cells in r²SCAN+rVV10 at one k-point, without spin. A cell counts as relaxed if no force is over 0.15 eV/Å. A learned potential proposes how the ions follow a strain or a field, and directions in which it slides are pinned. That can leave one cell's modulus a fifth too high. The moduli are Voigt's averages, an upper bound. Neighbours are counted within 1.32 times the cation's usual distance to its three nearest anions, and their means are over the cations. The mean bond length averages each kind of bond's median. The formation energy is from the elements' crystals and molecules, whose runs had their own cutoff and k-meshes, with no correction. The electrons' responses are plain r²SCAN's. The spectrum is of independent electrons on a finer mesh, with the empty bands raised by HSE06's shift. Tauc's line is fitted where α is 30,000 to 200,000 per cm, and no gap is given where it ends well below the cells' lowest transitions. The index is at 633 nm, from ε∞ in a finite field, with that spectrum's dispersion.", "check_against_measurements": {"summary": "Against measurements on dense films and bulk glasses of oxides and oxynitrides, this method's mean error, and its root-mean-square error in a change, were: density 1% low and 5% (45 cases); Young's modulus 18% low and 21% (29 cases); index 1% high and 3% (34 cases); dielectric constant κ 3% low and 37% (76 cases); Tauc gap 13% low and 23% (31 cases, and 1 with no value). Over amorphous materials of all sorts, they were 1% high and 2% for 50 bond lengths, and 1% high and 13% for 53 coordination numbers. No formation energy or thermal conductivity was compared.", "properties": {"density": {"bar": "met", "least_change_taken_as_resolved": "12%"}, "Young's modulus": {"bar": "missed, with an error in a change of 21% (23% among films), against a bar of 11% and 64% for predicting no change", "least_change_taken_as_resolved": "26%"}, "refractive index": {"bar": "missed, with an error in a change of 4.1% among films, against a bar of 3.5% and 19% for predicting no change", "least_change_taken_as_resolved": "7%"}, "dielectric constant κ": {"bar": "missed, with an error in a change of 37% (45% among films), against a bar of 15% and 90% for predicting no change", "least_change_taken_as_resolved": "45%"}, "Tauc gap": {"bar": "missed, with an error in a change of 23%, against a bar of 9% and 39% for predicting no change", "least_change_taken_as_resolved": "26%"}, "mean bond length": {"bar": "missed, with an error in a change of 2.7% among films, against a bar of 2% and 22% for predicting no change", "least_change_taken_as_resolved": "4%"}, "mean coordination number": {"bar": "missed, with an error in a change of 13% (15% among films), against a bar of 10% and 69% for predicting no change", "least_change_taken_as_resolved": "17%"}}}, "atoms_in_the_cell": {"Al": 4, "O": 66, "Si": 24, "Y": 8}, "density_g_per_cm3": 3.037, "youngs_modulus_gpa": 83.242, "mean_coordination": 4.556, "mean_bond_length_angstrom": 1.861, "formation_energy_ev_per_atom": -3.166, "static_dielectric_constant": 6.782, "refractive_index": 1.613, "tauc_gap_ev": 6.52, "bulk_modulus_gpa": 60.991, "shear_modulus_gpa": 32.707, "electronic_dielectric_constant": 2.563, "hse06_gap_between_levels_at_gamma_ev": 5.407, "failures": [], "structure_from_the_learned_potential": {"cubic_cell_side_angstrom": 11.195, "positions_angstrom": {"Al": [[1.831, 0.911, 1.239], [0.25, 5.949, 8.672], [0.832, 5.843, 0.141], [0.75, 2.896, 10.12]], "O": [[4.773, 3.404, 8.754], [9.978, 2.831, 3.705], [5.009, 9.844, 2.417], [0.277, 4.666, 10.097], [10.683, 9.81, 9.382], [0.931, 0.105, 2.517], [5.354, 4.309, 1.369], [9.43, 7.107, 3.134], [7.193, 7.437, 4.203], [3.685, 1.361, 7.735], [10.549, 2.475, 6.312], [10.864, 2.208, 8.973], [3.209, 8.304, 10.64], [1.349, 2.214, 4.56], [8.149, 8.514, 9.34], [7.432, 5.785, 2.092], [1.06, 2.291, 0.553], [2.469, 3.69, 7.311], [3.834, 8.766, 4.394], [7.366, 8.054, 6.775], [6.21, 1.42, 6.715], [4.393, 7.99, 7.059], [4.953, 2.123, 11.067], [8.104, 1.308, 4.449], [0.067, 8.773, 2.704], [1.129, 6.972, 9.879], [7.95, 10.988, 2.375], [7.028, 10.42, 7.826], [0.399, 6.993, 4.496], [1.386, 10.005, 4.668], [7.979, 6.115, 10.402], [2.475, 2.816, 9.761], [9.992, 7.704, 10.999], [11.166, 0.172, 7.33], [0.389, 6.248, 1.76], [3.153, 4.544, 2.909], [3.289, 6.346, 8.671], [8.754, 1.191, 7.677], [6.77, 10.427, 0.139], [5.05, 5.48, 6.686], [0.801, 9.279, 0.272], [5.765, 6.422, 9.071], [2.654, 5.678, 0.075], [4.374, 10.959, 5.741], [0.887, 8.859, 7.246], [9.446, 10.116, 0.505], [8.007, 3.814, 5.211], [4.476, 7.058, 2.536], [0.77, 6.043, 6.97], [3.224, 6.178, 4.779], [0.366, 4.472, 4.987], [9.897, 6.663, 8.623], [4.061, 2.195, 5.228], [6.667, 1.487, 9.261], [9.498, 6.218, 5.801], [7.661, 4.976, 7.971], [7.705, 8.438, 1.696], [7.403, 3.245, 2.749], [9.46, 9.394, 7.182], [5.583, 5.057, 3.836], [2.812, 10.849, 0.27], [3.304, 1.442, 2.112], [7.611, 10.005, 4.844], [2.666, 8.811, 1.968], [9.978, 10.486, 4.086], [6.711, 3.987, 10.229]], "Si": [[4.629, 1.225, 6.407], [6.446, 4.544, 2.469], [7.927, 9.954, 1.105], [11.107, 2.88, 4.861], [0.309, 10.17, 3.485], [2.377, 9.292, 0.453], [4.06, 8.617, 2.798], [4.703, 6.54, 7.819], [10.973, 9.836, 7.793], [4.093, 5.756, 3.454], [8.986, 7.188, 9.816], [11.037, 5.865, 5.65], [7.969, 9.095, 7.868], [8.35, 2.853, 4.024], [10.339, 1.55, 7.623], [8.398, 11.045, 3.912], [3.291, 2.841, 8.37], [2.768, 6.834, 10.094], [6.991, 5.33, 9.356], [5.797, 2.738, 9.832], [7.202, 0.879, 7.876], [7.817, 7.195, 2.71], [10.515, 9.251, 10.875], [11.039, 7.2, 2.909]], "Y": [[2.776, 4.0, 5.27], [5.666, 9.173, 5.601], [2.34, 8.035, 5.84], [7.154, 5.516, 6.005], [9.053, 8.311, 5.204], [2.804, 0.589, 4.165], [3.472, 3.554, 0.928], [5.014, 0.178, 0.849]]}}, "structure_relaxed_by_dft": {"cubic_cell_side_angstrom": 11.17, "positions_angstrom": {"Al": [[1.832, 0.913, 1.242], [0.254, 5.942, 8.649], [0.804, 5.843, 0.143], [0.737, 2.904, 10.101]], "O": [[4.766, 3.404, 8.742], [9.972, 2.793, 3.648], [5.002, 9.832, 2.424], [0.264, 4.669, 10.068], [10.647, 9.808, 9.368], [0.938, 0.1, 2.51], [5.327, 4.321, 1.344], [9.398, 7.096, 3.139], [7.162, 7.43, 4.199], [3.665, 1.369, 7.718], [10.513, 2.46, 6.269], [10.857, 2.206, 8.934], [3.223, 8.289, 10.616], [1.36, 2.204, 4.54], [8.118, 8.497, 9.346], [7.414, 5.769, 2.086], [1.064, 2.296, 0.557], [2.459, 3.7, 7.292], [3.822, 8.75, 4.387], [7.341, 8.019, 6.775], [6.197, 1.428, 6.706], [4.381, 7.95, 7.05], [4.931, 2.123, 11.049], [8.076, 1.318, 4.444], [0.064, 8.754, 2.691], [1.129, 6.97, 9.857], [7.9, 10.966, 2.376], [6.997, 10.393, 7.815], [0.391, 6.988, 4.497], [1.379, 9.982, 4.668], [7.982, 6.088, 10.388], [2.466, 2.839, 9.749], [9.984, 7.691, 10.991], [11.145, 0.164, 7.299], [0.378, 6.22, 1.77], [3.138, 4.533, 2.898], [3.296, 6.3, 8.678], [8.738, 1.18, 7.661], [6.75, 10.403, 0.124], [5.035, 5.437, 6.67], [0.814, 9.275, 0.269], [5.778, 6.392, 9.041], [2.629, 5.671, 0.099], [4.366, 10.925, 5.742], [0.861, 8.809, 7.237], [9.429, 10.105, 0.522], [8.041, 3.855, 5.136], [4.488, 7.045, 2.524], [0.777, 6.013, 6.953], [3.224, 6.172, 4.763], [0.347, 4.462, 4.953], [9.883, 6.674, 8.601], [4.063, 2.193, 5.211], [6.652, 1.477, 9.249], [9.473, 6.215, 5.804], [7.671, 4.937, 7.95], [7.686, 8.418, 1.685], [7.378, 3.218, 2.707], [9.422, 9.374, 7.177], [5.572, 5.031, 3.821], [2.829, 10.838, 0.282], [3.299, 1.449, 2.12], [7.589, 9.987, 4.854], [2.661, 8.781, 1.966], [9.944, 10.462, 4.071], [6.716, 3.967, 10.216]], "Si": [[4.618, 1.223, 6.396], [6.426, 4.526, 2.446], [7.904, 9.936, 1.101], [11.087, 2.865, 4.823], [0.304, 10.147, 3.479], [2.391, 9.281, 0.451], [4.056, 8.598, 2.795], [4.693, 6.503, 7.806], [10.938, 9.809, 7.778], [4.089, 5.743, 3.436], [8.975, 7.176, 9.807], [11.009, 5.848, 5.638], [7.935, 9.065, 7.867], [8.345, 2.848, 3.977], [10.321, 1.544, 7.59], [8.365, 11.025, 3.912], [3.277, 2.852, 8.355], [2.766, 6.818, 10.087], [7.002, 5.302, 9.336], [5.786, 2.729, 9.819], [7.187, 0.873, 7.862], [7.788, 7.181, 2.707], [10.5, 9.244, 10.863], [11.007, 7.184, 2.91]], "Y": [[2.777, 3.994, 5.249], [5.655, 9.136, 5.597], [2.329, 8.02, 5.834], [7.142, 5.503, 5.991], [9.035, 8.297, 5.199], [2.81, 0.569, 4.154], [3.436, 3.543, 0.925], [5.033, 0.201, 0.88]]}}, "run_times": ["melt and quench on the learned potential PET-MAD-S 1.6 (with VASP's single points, to correct its pressure), 6 runs (97 to 102 atoms): 4,576 to 4,898 s each on 4 vCPUs (Intel Xeon).", "r²SCAN+rVV10 relaxation in VASP, 6 runs (97 to 102 atoms): 256 to 807 s each on 16 vCPUs (AMD EPYC, Intel Xeon).", "r²SCAN response to a field in VASP, 4 runs (97 to 102 atoms): 977 to 2,430 s each on 16 vCPUs (AMD EPYC, Intel Xeon).", "r²SCAN+rVV10 force constants in VASP, 4 runs (97 to 102 atoms): 687 to 1,149 s each on 16 vCPUs (AMD EPYC).", "r²SCAN+rVV10 elastic constants in VASP, 6 runs (97 to 102 atoms): 641 to 1,449 s each on 16 vCPUs (AMD EPYC, Intel Xeon).", "HSE06 levels in VASP, 4 runs (97 to 102 atoms): 125 to 501 s each on 16 vCPUs (AMD EPYC, Intel Xeon).", "r²SCAN optical spectrum in VASP, 4 runs (97 to 102 atoms): 459 to 740 s each on 16 vCPUs (AMD EPYC)."]}